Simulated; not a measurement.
{"fragment": "B", "formula": "B", "face": "Ir(111)", "about": "Part of a network of reactions for the thermal atomic layer deposition of Ir on itself. The slab was cut from the crystal at rev-vdW-DF2's lattice (a = 3.859 Å), and is 11.1 Å thick, with its lowest 67% of atoms held. In rev-vdW-DF2's tests of this slab with Cl, CO and an adatom, a finer k-mesh than the energies' moved an energy of adsorption by up to 0.02 eV (1.0%), a wider cell (where the site was the same) by 0.05 eV (2.3%), and more held layers by 0.06 eV (2.9%), where the percentages are of those energies' mean size.", "method": "Plane-wave PAW DFT. rev-vdW-DF2 made the structures and vibrations, from starts that learned potentials proposed, and r²SCAN+rVV10, optB88-vdW and RPBE are single points on those structures. optB88-vdW is close kin to rev-vdW-DF2, so their agreement shows little, and RPBE has no dispersion, so it binds large fragments too weakly. A star marks what is adsorbed. Each fragment is alone in its cell on a clean face, where a film that grows is crowded and rough. Energies are electronic, with no zero-point energy unless they say so. The slab is Ir96, with its lowest 64 atoms held, in a cell of 1.03 nm² by 25 Å, with a dipole correction. Its k-mesh is 2×2 shifted for structures and 3×3 shifted for energies, which are extrapolated from a Gaussian smearing of 0.2 eV. Each energy had a search for lower electronic states. rev-vdW-DF2's also tested for a magnet, and the other methods have spin only where it found one. Free molecules and solids were relaxed in rev-vdW-DF2 too, in cells and meshes of their own, and each method has one cutoff for them and the slab. Atoms count as bonded within 1.22 times the sum of their covalent radii plus 0.1 Å, and hollows of different stacking aren't told apart. Wavenumbers are with the slab held still, so by the reduced mass the stretch of a bond to one of its atoms is too low, by up to about half where that atom is much the lighter.", "search": "The learned potential PET-MAD relaxed 32 starts, which were made by docking it at random sites. Another learned potential relaxed 48 more starts. DFT relaxed 2 of the proposed structures.", "known_errors": ["Against 9 binding energies of H, O and small molecules on Ru, Rh and Ir, derived from measurements, the mean absolute error was 0.33 eV (29% of the mean size) in rev-vdW-DF2, 0.49 (43%) in r²SCAN+rVV10, 0.33 (29%) in optB88-vdW and 0.29 (25%) in RPBE. In rev-vdW-DF2, all of them were too strong. RPBE's error is mostly that of NH₃ and two alkanes, which it binds too weakly or not at all. In rev-vdW-DF2, 7 differences between them of over 0.2 eV (0.61 on average) were 25% off, and 100% had the right sign. So rev-vdW-DF2 missed our pass mark (0.2 eV and 25%, with differences under 50% off and 85% right in sign). Trends between faces are barely tested. No measured case had a halogen, a precursor or a large ligand, or was on Mo or a compound.", "No measured case had B, Si, P, a bare cluster or a C–C scission, and the error in an energy of formation grows with each atom.", "A random 75 early fragments were searched again, about three times as hard and from another seed. In rev-vdW-DF2 that found a state over 0.1 eV lower (3% of a mean formation energy) in 6 of them, by at most 0.8 eV. The larger ones among them had had about 50 to 65 starts on PET-MAD, where later ones have 112."], "formation_energy_eV": {"reaction": "BH3(g) → B* + 1.5 H2(g)", "rev-vdW-DF2": -1.48, "r²SCAN+rVV10": -1.64, "optB88-vdW": -1.31, "RPBE": -1.16, "range": "0.48 eV, 34% of their mean size (0.33 eV without RPBE)", "signs": "agree"}, "in_rev-vdW-DF2": {"bonded": "B to 3 Ir", "bonds_to_the_slab_Å": {"B1–Ir(s)": [2.01, 2.02, 2.02]}, "bader_charge_e": 0.39, "work_function_eV": {"clean": 5.75, "with_it": 5.73}, "d_band_centre_of_the_bonded_atoms_when_clean_eV": -2.13, "largest_move_of_a_slab_atom_Å": 0.13, "wavenumbers_cm-1": "474 493 603", "poses_and_their_eV_above_it_on_the_structures_mesh": [["B to 3 Ir", 0.0], ["B to 3 Ir", 0.32]], "structure_Å": "B1 0.00 0.00 1.18; Ir(s) -1.46 -0.82 0.06; Ir(s) -0.02 1.68 0.06; Ir(s) 1.44 -0.83 0.07"}, "run_times": ["a search for a fragment's poses with the learned potential PET-MAD (97 atoms): 58 s on 16 vCPUs (AMD EPYC).", "relaxations with a learned potential, and not DFT (97 atoms): 2 s on one shared H100.", "rev-vdW-DF2 relaxation of a slab, 3 runs (96 to 97 atoms): 58 to 123 s each on 16 vCPUs (AMD EPYC).", "rev-vdW-DF2 single point on a slab, with a search for lower electronic states, 3 runs (96 to 97 atoms): 31 to 551 s each on 16 vCPUs (AMD EPYC).", "r²SCAN+rVV10 single point on a slab, with a search for lower electronic states, 2 runs (96 to 97 atoms): 161 to 200 s each on 16 vCPUs (AMD EPYC).", "optB88-vdW single point on a slab, with a search for lower electronic states, 2 runs (96 to 97 atoms): 49 to 105 s each on 16 vCPUs (AMD EPYC).", "RPBE single point on a slab, with a search for lower electronic states, 2 runs (96 to 97 atoms): 59 to 91 s each on 16 vCPUs (AMD EPYC).", "rev-vdW-DF2 force constants of an adsorbate by finite differences in the DFT code (97 atoms): 255 s on 16 vCPUs (Intel Xeon)."]}